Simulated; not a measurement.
{"formula": "C32H36AsClNO4Rh", "space_group": "P1", "property": "relaxed structure and formation energy", "method": {"name": "r²SCAN+rVV10", "program": "dft", "known_error": "On molecular and organic crystals with hydrogen in our tests, none with a Hubbard U, it put 14 formation energies 0.1 eV per atom below their measured enthalpies, and made volumes 5% too small, on average. Its competing phases and elements may have used any of our builds. Put on one zero, their energies agreed within 0.13 meV per atom in nine of ten, but about one magnetic run in fifty ended in another state."}, "notes": ["The hull is built from a list of measured and predicted phases of these elements, in the same method. Most of those were relaxed by a learned potential and then loosely by DFT, which in a few left the potential's cell as it was.", "In our tests the cohesive energies of 22 transition metals missed by 0.4 eV per atom on average, and a compound carries its elements' errors in proportion.", "The formation energy leaves out zero-point energy, which matters with so much hydrogen, and in our tests those of compounds rich in N–H bonds lay 0.06 to 0.19 eV per atom below their measured enthalpies.", "The cohesive energy is relative to free atoms, and not to free molecules.", "An organic compound can lie far above the hull and still keep, since its bonds change only over high barriers.", "The groups are judged by their atoms' distances, and leave out bonds to metals.", "A label such as H1 counts that element's sites, in the structure's order.", "Our list of phases has no other structure of this formula, so none was compared.", "In a crystal of molecules, the gap in r²SCAN+rVV10 was typically 35 to 45% narrower than by G₀W₀ in our tests."], "caution": "Some of these results are doubtful; see the notes after them.", "structure": {"cell": {"a": 8.156, "b": 9.393, "c": 10.689, "alpha": 87.83, "beta": 70.53, "gamma": 68.84}, "sites": [["N", "1a", 0.0339, 0.0022, -0.0069], ["H", "1a", 0.0325, 0.6257, 0.8218], ["H", "1a", -0.0116, 0.2123, 0.4739], ["H", "1a", 0.0803, 0.4657, 0.2322], ["H", "1a", 0.0745, 0.1914, 0.2377], ["H", "1a", 0.1057, 0.8925, 0.0076], ["H", "1a", 0.0579, 0.7374, 0.448], ["H", "1a", 0.2218, 0.0012, 0.1703], ["H", "1a", 0.1482, 0.1637, 0.6397], ["H", "1a", 0.2185, 0.6905, 0.6151], ["H", "1a", 0.1762, 0.4873, 0.5127], ["H", "1a", 0.263, 0.906, 0.7101], ["H", "1a", 0.438, 0.3727, 0.9967], ["H", "1a", 0.3084, 0.4187, 0.8862], ["H", "1a", 0.3447, 0.4298, 0.2681], ["H", "1a", 0.3296, 0.3454, 0.6688], ["H", "1a", 0.3991, 0.799, 0.243], ["H", "1a", 0.5034, 0.2402, 0.8572], ["H", "1a", 0.4592, 0.5911, 0.7848], ["H", "1a", 0.4712, 0.8437, 0.8247], ["H", "1a", 0.559, 0.8429, 0.1064], ["H", "1a", 0.5206, 0.6284, 0.4183], ["H", "1a", 0.5616, 0.9828, 0.2856], ["H", "1a", 0.6031, 0.5434, 0.2285], ["H", "1a", 0.6179, 0.984, 0.9098], ["H", "1a", 0.6545, 0.2248, 0.1818], ["H", "1a", 0.6666, 0.5799, 0.0611], ["H", "1a", 0.5751, 0.6575, 0.5575], ["H", "1a", 0.6291, 0.8786, 0.4791], ["H", "1a", 0.6453, 0.148, 0.5839], ["H", "1a", 0.7372, 0.3525, 0.7629], ["H", "1a", 0.7912, 0.959, 0.7509], ["H", "1a", 0.7873, 0.405, 0.4012], ["H", "1a", 0.9275, 0.2281, 0.067], ["H", "1a", 0.8924, 0.506, 0.4631], ["H", "1a", 0.9706, 0.5513, 0.0536], ["H", "1a", 1.02, 0.371, 0.784], ["Rh", "1a", 0.898, 0.7635, 0.2407], ["C", "1a", 0.0548, 0.1263, 0.0526], ["C", "1a", 0.0136, 0.9769, 0.4504], ["C", "1a", 0.0841, 0.0897, 0.1856], ["C", "1a", 0.0382, 0.0976, 0.5042], ["C", "1a", 0.0774, 0.8305, 0.4912], ["C", "1a", 0.2103, 0.1714, 0.9552], ["C", "1a", 0.1275, 0.0711, 0.5979], ["C", "1a", 0.1672, 0.8047, 0.5846], ["C", "1a", 0.193, 0.9246, 0.6374], ["C", "1a", 0.3877, 0.3262, 0.9323], ["C", "1a", 0.3162, 0.4007, 0.4742], ["C", "1a", 0.4092, 0.3667, 0.3374], ["C", "1a", 0.402, 0.322, 0.5622], ["C", "1a", 0.5471, 0.7836, 0.1972], ["C", "1a", 0.5869, 0.5976, 0.79], ["C", "1a", 0.5931, 0.7399, 0.8127], ["C", "1a", 0.5869, 0.2526, 0.2888], ["C", "1a", 0.6054, 0.8589, 0.2878], ["C", "1a", 0.5804, 0.2091, 0.5141], ["C", "1a", 0.6662, 0.6121, 0.1584], ["C", "1a", 0.626, 0.6483, 0.4489], ["C", "1a", 0.6442, 0.7978, 0.4016], ["C", "1a", 0.6742, 0.1742, 0.3771], ["C", "1a", 0.7414, 0.4644, 0.7776], ["C", "1a", 0.7543, 0.7511, 0.8224], ["C", "1a", 0.7555, 0.9071, 0.845], ["C", "1a", 0.8128, 0.5125, 0.3969], ["C", "1a", 0.8653, 0.5738, 0.1526], ["C", "1a", 0.8968, 0.0276, 0.9416], ["C", "1a", 0.9016, 0.475, 0.7892], ["C", "1a", 0.9089, 0.6174, 0.8105], ["C", "1a", 0.9302, 0.5262, 0.2581], ["As", "1a", 0.911, 0.0021, 0.3081], ["O", "1a", 0.2628, 0.2581, 0.0176], ["O", "1a", 0.2722, 0.1378, 0.836], ["O", "1a", 0.7897, 0.1532, 0.9302], ["O", "1a", 0.8922, 0.8931, 0.9057], ["Cl", "1a", 0.2201, 0.6847, 0.1085]], "relaxed_in": "r²SCAN+rVV10", "before_relaxation": {"source": "a measured one from the Crystallography Open Database", "space_group": "P1", "cell": {"a": 8.301, "b": 9.742, "c": 10.715, "alpha": 87.2, "beta": 76.28, "gamma": 68.51}, "sites": [["N", "1a", 0, 0, 0], ["H", "1a", 0.0069, 0.6288, 0.7755], ["H", "1a", 0.0396, 0.1819, 0.4566], ["H", "1a", 0.0521, 0.4696, 0.2514], ["H", "1a", 0.0577, 0.1784, 0.2265], ["H", "1a", 0.0722, 0.9119, 0.0071], ["H", "1a", 0.0735, 0.7613, 0.4717], ["H", "1a", 0.1883, 0.0202, 0.1734], ["H", "1a", 0.1992, 0.1406, 0.6157], ["H", "1a", 0.2377, 0.7222, 0.6256], ["H", "1a", 0.2601, 0.4739, 0.482], ["H", "1a", 0.2915, 0.9148, 0.7003], ["H", "1a", 0.3035, 0.4243, 0.9953], ["H", "1a", 0.3106, 0.3547, 0.8643], ["H", "1a", 0.3711, 0.4131, 0.2712], ["H", "1a", 0.4177, 0.3552, 0.6274], ["H", "1a", 0.4237, 0.7994, 0.259], ["H", "1a", 0.4298, 0.2607, 0.9546], ["H", "1a", 0.4608, 0.5787, 0.8487], ["H", "1a", 0.473, 0.8092, 0.8676], ["H", "1a", 0.5416, 0.8439, 0.1392], ["H", "1a", 0.5625, 0.6406, 0.4459], ["H", "1a", 0.5647, 0.9647, 0.3082], ["H", "1a", 0.6082, 0.5683, 0.2447], ["H", "1a", 0.6312, 0.964, 0.8688], ["H", "1a", 0.6385, 0.2158, 0.1987], ["H", "1a", 0.6417, 0.6045, 0.0987], ["H", "1a", 0.6465, 0.6563, 0.5584], ["H", "1a", 0.6573, 0.8715, 0.4807], ["H", "1a", 0.6921, 0.1629, 0.5597], ["H", "1a", 0.7212, 0.3716, 0.7922], ["H", "1a", 0.7836, 0.9264, 0.7417], ["H", "1a", 0.8013, 0.4334, 0.4057], ["H", "1a", 0.9073, 0.2078, 0.0675], ["H", "1a", 0.9152, 0.4985, 0.4643], ["H", "1a", 0.9276, 0.5514, 0.0922], ["H", "1a", 0.9939, 0.398, 0.7524], ["Rh", "1a", 0.8969, 0.7698, 0.2572], ["C", "1a", 0.0194, 0.1226, 0.0565], ["C", "1a", 0.0378, 0.9775, 0.4485], ["C", "1a", 0.0654, 0.0878, 0.1875], ["C", "1a", 0.0771, 0.0892, 0.4911], ["C", "1a", 0.0985, 0.8385, 0.4999], ["C", "1a", 0.1699, 0.1647, 0.9703], ["C", "1a", 0.1737, 0.0642, 0.5866], ["C", "1a", 0.1954, 0.8153, 0.5926], ["C", "1a", 0.2294, 0.9301, 0.636], ["C", "1a", 0.3167, 0.3354, 0.9522], ["C", "1a", 0.3701, 0.3982, 0.4543], ["C", "1a", 0.4346, 0.3607, 0.33], ["C", "1a", 0.4629, 0.3274, 0.5405], ["C", "1a", 0.5449, 0.7894, 0.2173], ["C", "1a", 0.5708, 0.589, 0.8334], ["C", "1a", 0.5776, 0.7269, 0.8446], ["C", "1a", 0.597, 0.2434, 0.2857], ["C", "1a", 0.6149, 0.8566, 0.3045], ["C", "1a", 0.6283, 0.211, 0.4996], ["C", "1a", 0.6542, 0.6282, 0.182], ["C", "1a", 0.6646, 0.653, 0.4656], ["C", "1a", 0.6756, 0.7978, 0.4145], ["C", "1a", 0.6953, 0.1686, 0.373], ["C", "1a", 0.7271, 0.4643, 0.7993], ["C", "1a", 0.7437, 0.742, 0.8211], ["C", "1a", 0.7482, 0.8944, 0.8276], ["C", "1a", 0.8341, 0.5189, 0.4079], ["C", "1a", 0.8491, 0.59, 0.1767], ["C", "1a", 0.8725, 0.0194, 0.9365], ["C", "1a", 0.8893, 0.48, 0.7763], ["C", "1a", 0.8968, 0.6191, 0.789], ["C", "1a", 0.9286, 0.5388, 0.2774], ["As", "1a", 0.9164, 0.0013, 0.3109], ["O", "1a", 0.1746, 0.2848, 0.0161], ["O", "1a", 0.2685, 0.0988, 0.8752], ["O", "1a", 0.7676, 0.1373, 0.9165], ["O", "1a", 0.876, 0.8873, 0.9015], ["Cl", "1a", 0.1963, 0.6952, 0.1342]]}}, "values": {"formation_energy_eV_per_atom": -0.146, "energy_above_hull_meV_per_atom": 195, "cohesive_energy_eV_per_atom": 4.85, "band_gap_eV": 2.92, "gap_is_direct": true, "least_direct_gap_eV": 2.92, "density_g_per_cm3": 1.65, "volume_Å3_per_atom": 9.43, "magnetic_order": "none", "covalent_groups_of_non_metals_per_formula_unit": {"C24H24AsNO4": 1, "C8H12": 1}, "dimensions_of_bonding": 0, "is_polar": true, "nearest_neighbours_Å": {"N–H": 1.02, "H–C": 1.08, "C–O": 1.21, "C–C": 1.39, "C–As": 1.94, "Rh–C": 2.11, "H–Cl": 2.25}, "neighbours": {"N": "1 H at 1.02 Å and 2 C at 1.35 and 1.44 Å (C–N–C 121°)", "H1, H2, H3, H4, H6, H7, H8, H9, H10, H11, H12, H13, H14, H15, H16, H17, H18, H19, H20, H21, H22, H23, H24, H25, H26, H27, H28, H29, H30, H31, H32, H33, H34, H35 and H36": "1 C at 1.08 to 1.10 Å", "H5": "1 N at 1.02 Å, facing 1 Cl at 2.25 Å (N–H···Cl 161°)", "Rh": "4 C at 2.11 to 2.19 Å, 1 Cl at 2.38 Å and 1 As at 2.43 Å", "C1": "1 H at 1.10 Å, 1 N at 1.44 Å and 2 C at 1.53 Å", "C2 and C23": "2 C at 1.39 to 1.40 Å (120° apart) and 1 As at 1.94 Å", "C3": "2 H at 1.09 Å (108° apart), 1 C at 1.53 Å and 1 As at 1.98 Å (C–C–As 115°)", "C4, C5, C7, C8, C9, C11, C12, C13, C15, C16, C17, C19, C24, C30 and C31": "1 H at 1.08 to 1.09 Å and 2 C at 1.39 to 1.40 Å (C–C–C 119 to 120°)", "C6": "2 O at 1.21 and 1.33 Å (124° apart) and 1 C at 1.53 Å", "C10": "3 H (1 at 1.08 and 2 at 1.09 Å) and 1 O at 1.44 Å", "C14, C20, C21 and C27": "2 H at 1.09 to 1.10 Å (106° apart) and 2 C at 1.50 to 1.54 Å (C–C–C 112 to 114°)", "C18, C22, C28 and C32": "1 H at 1.09 Å, 2 C at 1.39 to 1.52 Å (C–C–C 123 to 126°) and 1 Rh at 2.11 to 2.19 Å", "C25": "3 C (2 at 1.39 and 1 at 1.50 Å)", "C26": "2 H at 1.09 and 1.10 Å (108° apart), 1 O at 1.43 Å and 1 C at 1.50 Å (O–C–C 109°)", "C29": "2 O at 1.22 and 1.35 Å and 1 N at 1.35 Å", "As": "3 C (2 at 1.94 and 1 at 1.98 Å) and 1 Rh at 2.43 Å", "O1 and O4": "2 C at 1.33 to 1.44 Å (115 to 116° apart)", "O2 and O3": "1 C at 1.21 to 1.22 Å", "Cl": "1 H at 2.25 Å (bonded to another atom) and 1 Rh at 2.38 Å"}, "lowest_mixture_of_other_formulas": [{"formula": "CH4", "space_group": "I-43m", "share_of_atoms": 0.395, "formation_energy_eV_per_atom": -0.258, "structure_is_from": "the Materials Project"}, {"formula": "C", "share_of_atoms": 0.342}, {"formula": "H2O", "space_group": "R-3", "share_of_atoms": 0.158, "formation_energy_eV_per_atom": -1.067, "structure_is_from": "the Materials Project"}, {"formula": "NH4Cl", "space_group": "P-43m", "share_of_atoms": 0.079, "formation_energy_eV_per_atom": -0.706, "structure_is_from": "the Materials Project"}, {"formula": "RhAs2", "space_group": "P2_1/c", "share_of_atoms": 0.013, "formation_energy_eV_per_atom": -0.579, "structure_is_from": "the Materials Project"}, {"formula": "Rh2As", "space_group": "Fm-3m", "share_of_atoms": 0.013, "formation_energy_eV_per_atom": -0.518, "structure_is_from": "the Materials Project"}], "energy_above_that_mixture_meV_per_atom": 195}, "measured": ["The calculation began from the structure of COD 7006658 (Meyer et al., Dalton transactions, 2006, doi:10.1039/b512653c)."], "notes_on_the_results": {"notes": ["DFT reaches this structure both by itself and after a learned potential has taken the relaxation's first steps. No distortion of lower symmetry was looked for, except any that an order of spins or orbitals brings, so the crystal may be unstable against one.", "The crystal's relaxation moved far from the starting structure.", "Its volume ends 8% smaller than in the measured structure from which it began. The calculation leaves out thermal and zero-point expansion.", "The strongest bonds, judged by their lengths, form separate RhC₃₂AsO₄NH₃₆Cl groups, and the shortest contact between those is H–H at 2.22 Å. Between atoms other than H it is C–O at 3.08 Å.", "The formation energy is relative to N₂ molecules, H₂ molecules, fcc Rh, graphite, grey As, O₂ molecules and Cl₂ molecules.", "No moments survive from a start with parallel spins.", "The band gap is direct, at the zone-boundary point k = (0, 0.5, −0.5). The valence bands are as high at the zone-boundary point k = (0, 0, 0.5), to within 0.01 eV. Here k is in the reciprocal axes of the conventional cell."]}, "run_times": {"relaxation_and_ground_state": ["The learned potential PET-MAD, first guess at the structure, which DFT may not use (76 atoms): 88 s on 4 vCPUs (AMD EPYC).", "r²SCAN+rVV10 single point, 2 runs (76 atoms, 18 k-points, spin-polarised): 26 to 31 s each on 16 vCPUs (AMD EPYC).", "r²SCAN+rVV10 relaxation, 5 runs (76 atoms): from 9 s (12 k-points, 2 steps) to 2.4 min (18 k-points, 17 steps) on 16 vCPUs, summing to 4.3 min.", "r²SCAN+rVV10 single point with band energies, 2 runs (76 atoms, 18 k-points): 17 s (bands at 14 k-points) and 42 s (bands at 70 k-points) on 16 vCPUs (AMD EPYC).", "Together these used 1.8 vCPU-hours."]}}